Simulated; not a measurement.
{"formula": "Ba2Mg3AgGe4", "space_group": "P-4m2", "property": "vacancy", "of": {"defect": "Ge vacancy", "site": ["Ge", "1c", 0.5, 0.5, 0.5], "charge": 0}, "method": {"name": "r²SCAN supercell, relaxed in a fixed cell", "program": "dft", "known_error": "In 25 pure metals the vacancy's energy was 0.3 eV from the measured one on average and up to 1.1 eV off; no alloy or metallic compound was checked, and of magnetic compounds only two oxides, whose O vacancies were 0.3 and 0.9 eV too high."}, "notes": ["It is in a supercell of 50 atoms that repeats every 10.4 Å.", "In the compound the chemical potential of Ge is at most its element's, and wherever it is lower, the vacancy costs less by as much.", "An element's sites are numbered in the order in which the structure lists them."], "structure": {"cell": {"a": 4.664, "c": 11.193}, "sites": [["Ba", "2g", 0, 0.5, 0.2477], ["Mg", "1a", 0, 0, 0], ["Mg", "2g", 0, 0.5, 0.629], ["Ag", "1b", 0.5, 0.5, 0], ["Ge", "1c", 0.5, 0.5, 0.5], ["Ge", "1d", 0, 0, 0.5], ["Ge", "2g", 0, 0.5, 0.8704]], "relaxed_in": "r²SCAN", "starting_structure": "a calculated one from the Alexandria database"}, "values": {"formation_energy_with_its_atom_put_in_its_element_eV": 0.49, "the_same_with_no_atom_moved_eV": 0.77, "element_as": "Ge (space group Fd-3m)", "change_of_net_moment_muB": 0.0}, "ground_state": {"method": "r²SCAN", "program": "dft", "energy_above_hull_meV_per_atom": 88, "magnetic_order": "none"}, "notes_on_the_results": {"notes": ["Of the sites that DFT relaxed, the cheapest is Ge1. The energy with no atom moved is rough, since it adds the gain by relaxing as found on the relaxation's coarser k-points.", "Relaxing moves the nearest atoms: 4 Mg by 0.14 Å inwards. The distances that shorten by 0.4 Å or more, to under 3.6 Å, are 4 Ge–Ge from 3.30 to 2.79 Å.", "The final run's finer k-points raised the vacancy's energy by 0.10 eV, which is included. A learned potential (PET-OMat) gave DFT its first guesses. It finds the crystal itself ready to distort, which may be its own error, so it didn't look for other minima, and one may be lower. Also relaxed: Ge2, 0.03 eV higher (its largest move is Mg's 0.29 Å and its shortest new contact is Ge–Ge at 2.80 Å); Ge3, 0.81 eV higher (its largest move is Mg's 0.91 Å and its shortest new contact is Ge–Ge at 2.67 Å). Part of that comparison is only on the relaxation's coarser k-points."]}, "run_times": {"this_property": ["The learned potential PET-OMat, relaxations of a supercell with a vacancy (49 atoms, 3 defect positions): 31 s on 16 vCPUs (AMD EPYC).", "r²SCAN relaxation in a fixed cell, 5 runs (18 k-points): from 54 s (49 atoms, 5 steps) to 2.6 min (49 atoms, 9 steps) on 16 vCPUs (Intel Xeon), summing to 9.7 min.", "r²SCAN single point, 14 runs: from 19 s (49 atoms, 18 k-points) to 10 min (49 atoms, 144 k-points) on 16 vCPUs, summing to 39 min.", "r²SCAN single point, 2 runs (10 atoms): 23 s (90 k-points) and 2.3 min (720 k-points) on 4 vCPUs (AMD EPYC).", "Together these used 13 vCPU-hours.", "Its runs, timed or not, include those on the perfect crystal, but not any shared ones behind its element's energy."]}}